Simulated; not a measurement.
{"formula": "Sr3Fe2IrO9", "space_group": "P-3m1", "property": "relaxed structure and formation energy", "method": {"name": "r²SCAN+U (U = 2.5 eV on Fe)", "program": "dft", "known_error": "On oxides and halides with a U in our tests, it missed measured formation enthalpies by 0.03 eV per atom and volumes by 1% on average. Its competing phases and elements may have used any of our builds. Put on one zero, their energies agreed within 0.13 meV per atom in nine of ten, but about one magnetic run in fifty ended in another state."}, "notes": ["A learned potential took the relaxation's first steps, and DFT finished it. No distortion of lower symmetry was looked for, except any that an order of spins or orbitals brings, so the crystal may be unstable against one.", "The values with spin–orbit coupling rest on a further run, with no atom moved and the spins started along c. All the others leave it out.", "The hull is built from a list of measured and predicted phases of these elements, in the same method. Most of those were relaxed by a learned potential and then loosely by DFT, which in a few left the potential's cell as it was.", "The energies of the metals with a U, and of O₂, F₂ and Cl₂, each have a shift that is fitted to measured formation enthalpies.", "A label such as Sr1 counts that element's sites, in the structure's order.", "The formation energy is relative to fcc Sr (ferromagnetic in r²SCAN, unlike the real metal; the moments lower that metal by about 8 meV per Sr atom), Fe's fitted energy, fcc Ir and O₂'s fitted energy.", "Its gap is called direct or indirect in the zone of the magnetic cell, which is twice as large as the crystal's primitive cell and folds its bands.", "The magnetic orders were compared without spin–orbit coupling, which is strong on Ir, and can change which is lowest.", "r²SCAN+U can choose the wrong magnetic order, or give one to a crystal that really has none."], "caution": "Some of these results are doubtful; see the notes after them.", "values": {"formation_energy_eV_per_atom": -2.205, "energy_above_hull_meV_per_atom": 0, "band_gap_eV": 0.63, "gap_is_direct": false, "least_direct_gap_eV": 0.67, "density_g_per_cm3": 6.41, "volume_Å3_per_atom": 12.27, "magnetic_order": "antiferromagnetic", "kind_of_order_is_decided_in_this_method": true, "net_moment_μB_per_formula_unit": 0.0, "formation_energy_with_spin_orbit_eV_per_atom": -2.21, "band_gap_with_spin_orbit_eV": 0.6, "dimensions_of_bonding": 3, "is_polar": false, "nearest_neighbours_Å": {"Fe–O": 1.91, "Ir–O": 1.92, "Sr–O": 2.76}, "neighbours": {"Sr1": "12 O (6 at 2.79 and 6 at 2.80 Å) [SrO₁₂ cuboctahedron]", "Sr2": "12 O (3 at 2.76, 6 at 2.79 and 3 at 2.81 Å) [SrO₁₂ cuboctahedron]", "Fe": "6 O (3 at 1.91 and 3 at 2.09 Å) [FeO₆ octahedron, angles 86 to 94°]", "Ir": "6 O at 1.92 Å [IrO₆ octahedron]", "O1": "2 Fe at 1.91 Å (180° apart) and 4 Sr (2 at 2.76 and 2 at 2.79 Å)", "O2": "1 Ir at 1.92 Å, 1 Fe at 2.09 Å (Ir–O–Fe 177°) and 4 Sr (2 at 2.79, 1 at 2.80 and 1 at 2.81 Å)"}, "shortest_distances_of_other_pairs_Å": {"Sr–Fe": 3.27, "Sr–Ir": 3.42, "Fe–Fe": 3.81, "Sr–Sr": 3.92}, "lowest_mixture_of_other_formulas": [{"formula": "Sr4Fe3IrO12", "space_group": "P4/m", "share_of_atoms": 0.667, "formation_energy_eV_per_atom": -2.214, "structure_is_by_analogy": true}, {"formula": "Sr2FeIrO6", "space_group": "P-1", "share_of_atoms": 0.333, "formation_energy_eV_per_atom": -2.157, "structure_is_from": "the Materials Project"}], "energy_above_that_mixture_meV_per_atom": -10}, "structure": {"cell": {"a": 5.574, "c": 6.841}, "sites": [["Sr", "1a", 0, 0, 0], ["Sr", "2d", "1/3", "2/3", 0.3279], ["Fe", "2d", "1/3", "2/3", 0.8506], ["Ir", "1b", 0, 0, 0.5], ["O", "3e", 0.5, 0, 0], ["O", "6i", 0.1634, 0.8366, 0.6612]], "relaxed_in": "r²SCAN+U (U = 2.5 eV on Fe)", "before_relaxation": {"source": "a calculated one from the Alexandria database", "space_group": "P-3m1", "cell": {"a": 5.629, "c": 6.91}, "sites": [["Sr", "1a", 0, 0, 0], ["Sr", "2d", "1/3", "2/3", 0.3209], ["Fe", "2d", "1/3", "2/3", 0.8437], ["Ir", "1b", 0, 0, 0.5], ["O", "3e", 0.5, 0, 0], ["O", "6i", 0.1644, 0.8356, 0.6622]]}}, "notes_on_the_results": {"notes": ["Through its 12 O, Sr1 shares faces with 6 Sr, 6 Fe and 2 Ir, and corners with 12 Sr. Through its 12 O, Sr2 shares faces with 6 Sr, 5 Fe and 3 Ir, and corners with 12 Sr. Through its 6 O, Fe shares faces with 8 Sr, and corners with 3 Fe (Fe–O–Fe 180°) and 3 Ir. Through its 6 O, Ir shares faces with 8 Sr, and corners with 6 Fe.", "Another structure of this formula, one built by analogy with a form of Sr₃Fe₂MoO₉, in space group C2/m, lies 2 meV per atom above the crystal, which counts as a tie, and has nearly the same volume.", "The relaxed crystal is itself among the listed phases, one from Alexandria.", "Occupations of the d shells' natural orbitals, out of 1 for each spin, with U = 2.5 eV on Fe: Fe, majority 1.00 × 3, 0.98 × 2 and minority 0.26 × 2, 0.12 × 3.", "The crystal has moments on Ir, which has no U, and in our tests on such compounds the gap in r²SCAN+U was typically a third of HSE06's."]}, "run_times": {"relaxation_and_ground_state": ["The learned potential PET-OMat, first guess at the structure, which DFT may not use (15 atoms): 11 s on 4 vCPUs (AMD EPYC).", "r²SCAN+U single point, 8 runs (15 atoms): from 10 s (4×4×4 k-mesh, spin-polarised) to 22 s (144 k-points, spin-polarised, light settings) on 4 vCPUs (AMD EPYC), summing to 2.0 min.", "r²SCAN+U single point, 14 runs (spin-polarised): from 9 s (15 atoms, 135 k-points, light settings) to 20 s (30 atoms, 72 k-points, light settings) on 16 vCPUs (AMD EPYC), summing to 3.4 min.", "r²SCAN+U search for the lowest filling of the orbitals (15 atoms, 18 k-points, spin-polarised, light settings): 14 s on 4 vCPUs (AMD EPYC).", "r²SCAN+U relaxation, 4 runs (spin-polarised): from 20 s (15 atoms, 288 k-points, 6 steps) to 30 s (30 atoms, 81 k-points, 7 steps) on 16 vCPUs (AMD EPYC), summing to 91 s.", "r²SCAN+U single point with band energies, 3 runs (30 atoms, spin-polarised): from 11 s (50 k-points, bands at 6 k-points) to 39 s (144 k-points, bands at 57 k-points) on 16 vCPUs (AMD EPYC), summing to 67 s.", "r²SCAN+U+SOC single point with band energies (30 atoms, 50 k-points, bands at 6 k-points): 40 s on 16 vCPUs (AMD EPYC).", "Together these used 2.0 vCPU-hours."]}}